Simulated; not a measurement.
{"formula": "NaTaS2", "space_group": "P6_3/mmc", "property": "refractive index and optical absorption", "method": {"name": "r²SCAN by independent particles, moved to HSE06's gap, without excitons, local fields, phonons or spin–orbit coupling", "program": "dft", "known_error": "In our tests on 54 crystals with direct gaps over 1.2 eV, it missed the refractive index measured below the gap by 3% on average, while Abbe numbers were about a quarter too high, and absorption near the edge was often only half the measured."}, "notes": ["The onsets share the error of HSE06's gap. In our tests on 150 semiconductors to which it gave 1 to 4 eV, HSE06 missed the measured gap by 0.3 eV on average, and was up to about 1 eV too narrow in ionic ones.", "Coordinates of k are in the reciprocal axes of the conventional cell."], "values": {"refractive_index_at_long_wavelengths": 3.11, "electronic_permittivity": 9.8, "refractive_index_at_589_nm": 4.2, "refractive_index_at_589_nm_by_polarisation": {"across c": 4.84, "along c": 2.92}, "birefringence_at_long_wavelengths": 0.742, "birefringence_at_589_nm": 1.916, "abbe_number": null, "onset_of_direct_absorption_at_1_per_μm_eV": 1.93, "onset_above_band_gap_eV": 0.88, "onset_of_direct_absorption_at_10_per_μm_eV": 2.05, "direct_absorption_at_589_nm_per_μm": 14, "efficiency_of_an_ideal_solar_cell_0.5_μm_thick_by_direct_absorption_percent": 10.7}, "structure": {"cell": {"a": 3.391, "c": 14.186}, "sites": [["Na", "2a", 0, 0, 0], ["Ta", "2b", 0, 0, 0.25], ["S", "4f", "1/3", "2/3", 0.1405]], "relaxed_in": "r²SCAN", "starting_structure": "a calculated one from the Alexandria database"}, "ground_state": {"method": "r²SCAN", "program": "dft", "energy_above_hull_meV_per_atom": 0, "magnetic_order": "none"}, "notes_on_the_results": {"notes": ["Every transition is moved up by 0.33 eV, which makes the least direct gap 1.93 eV, as in HSE06. The band gap in HSE06 is 1.04 eV, and without phonons nothing is absorbed between the two.", "The transition across r²SCAN's least direct gap, at a point near k = (0.1, 0.08, 0), is weak: its Kane energy 2|p|²/m is 0.24 eV, as a mean over polarisations (0.36 across c and 0.00 along c). The first transition at that point whose mean Kane energy is 1 eV or more lies 0.82 eV higher.", "Some polarisation reaches 1 per μm at 1.93 eV, and at 2.22 eV all of them do, a spread of 0.30 eV. By axis, it is first reached at 1.93 eV across c and 2.22 eV along c.", "Up to 9 eV, the mean ε₂, smoothed by 0.1 eV, has 5 peaks, of which the lowest in energy and the most prominent are 13 at 2.5 eV, 10 at 5.8 eV, 9.8 at 6.5 eV and 10 at 7.3 eV.", "Light of 589 nm lies above the direct gap, so the index there is the real part of a complex one, which we haven't tested and which can change fast with the wavelength. The mean index doesn't rise from 656 nm to 486, where it is 3.90 and 3.41, so it has no Abbe number.", "The mean indices, the absorption, its onsets and the efficiency are from n and k averaged over the three principal polarisations, whose permittivities are the eigenvalues of the complex tensor. The electronic permittivity is the mean of those eigenvalues in the static limit, and so needn't be the mean index squared. At 589 nm the three polarisations have indices of 2.92, 4.84 and 4.84, and coefficients 4πk/λ of 0.03, 21 and 21 per μm. Where the polarisations differ much, a real film or powder can be far from their mean, depending on its grains' size and orientation.", "Sunlight (AM1.5G) offers 46.0 mA/cm² above the band gap of 1.04 eV, of which a film 500 nm thick on a mirror, with no reflection at its front, absorbs 16.1 by direct transitions. With only the radiative loss of a perfect absorber with that gap, a film's efficiency would be 10.7%. With so indirect a gap a real film also absorbs with a phonon's help, as silicon does, and could be far more efficient.", "The remaining notes are on the crystal's structure and ground state.", "At its size, the gap in r²SCAN is typically 20 to 40% too narrow, by our tests, and can be under half the real one."]}, "run_times": {"this_property": ["HSE06 single point with band energies (8 atoms, 128 k-points, bands at 4 k-points): 13 s on 16 vCPUs (AMD EPYC).", "HSE06 single point (8 atoms, 128 k-points): 10 s on 16 vCPUs (AMD EPYC).", "r²SCAN single point with independent-particle optics (8 atoms, 363 k-points, 73 bands, k·p interpolation between the k-points): 27 s on 4 vCPUs (Intel Xeon).", "r²SCAN single point with independent-particle optics (8 atoms, 363 k-points, 1 k-point for the optics, 23 empty bands): 9 s on 4 vCPUs (Intel Xeon).", "Together these used 8.5 vCPU-minutes."]}}